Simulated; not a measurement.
{"formula": "CsGdZnTe3", "space_group": "Cmcm", "property": "relaxed structure and ground state", "method": {"name": "rev-vdW-DF2", "program": "VASP 6.6.1", "in_general": "The crystal is relaxed with density functional theory in VASP, a plane-wave PAW code, using rev-vdW-DF2, a nonlocal van der Waals functional, with spin. DFT starts from a learned potential's guess (PET-MAD or PET-OMat) where that lies near the starting structure, and from the starting structure too where the guess goes far. A few collinear magnetic orders are tried wherever a moment survives, and the relaxation keeps the starting symmetry unless such an order lowers it. All this is at 0 K, for perfectly ordered crystals, without zero-point energy, spin–orbit coupling or a Hubbard U. VASP gives the energies, forces and stresses, and our own optimiser moves the atoms and the cell, with the stress corrected for the finite cutoff.", "caveats": ["Spin–orbit coupling, which is left out, may narrow this gap. In our tests on 257 tellurides, pooled over methods from PBE and r²SCAN to hybrids and G₀W₀, it took 0.2 eV off the gap in the median, and up to 0.6."]}, "values": {"volume_Å3_per_atom": 35.96, "density_g_per_cm3": 5.68, "formation_energy_eV_per_atom": -1.125, "band_gap_eV": 0.87, "least_direct_gap_eV": 0.87, "magnetic_order": "antiferromagnetic", "net_spin_moment_μB_per_formula_unit": 0.0, "largest_atomic_spin_moment_μB": 6.89}, "structure": {"cell": {"a": 4.417, "b": 16.691, "c": 11.706}, "sites": [["Cs", "4c", 0, 0.2554, 0.25], ["Gd", "4a", 0, 0, 0], ["Zn", "4c", 0, 0.5404, 0.25], ["Te", "4c", 0, 0.9405, 0.25], ["Te", "8f", 0, 0.3751, 0.5575]], "relaxed_in": "rev-vdW-DF2", "starting_structure": "a measured one from the Crystallography Open Database", "before_relaxation": {"space_group": "Cmcm", "cell": {"a": 4.416, "b": 16.715, "c": 11.699}, "sites": [["Cs", "4c", 0, 0.2562, 0.25], ["Gd", "4a", 0, 0, 0], ["Zn", "4c", 0, 0.54, 0.25], ["Te", "4c", 0, 0.9411, 0.25], ["Te", "8f", 0, 0.3762, 0.5584]]}}, "measured": ["Measured at 153 K: a = 4.416 Å, b = 16.715 Å and c = 11.699 Å (Yao et al., Inorganic Chemistry, 2004; COD 4312032). The relaxed volume is 0.1% smaller. In the measured cell, the relaxed fractional coordinates put every atom within 0.03 Å of its measured place."], "notes_on_the_results": {"notes": ["Relaxed CsGdZnTe₃: space group Cmcm, 12 atoms in the primitive cell, 35.96 Å³ per atom, 5.68 g/cm³", "Neighbours: Cs has 8 Te (2 at 3.80, 4 at 3.83 and 2 at 4.12 Å). Gd has 6 Te (2 at 3.09 and 4 at 3.11 Å) [GdTe₆ octahedron]. Zn has 4 Te (2 at 2.66 and 2 at 2.77 Å) [ZnTe₄ tetrahedron, angles 106 to 116°]. Te1 has 2 Zn at 2.77 Å (106° apart), 2 Gd at 3.09 Å and 2 Cs at 3.80 Å. Te2 has 1 Zn at 2.66 Å, 2 Gd at 3.11 Å and 3 Cs (2 at 3.83 and 1 at 4.12 Å). The shortest Gd–Zn distance is 3.73 Å.", "Formation energy: −1.125 eV per atom, from bcc Cs (space group Im-3m), hcp Gd (space group P6_3/mmc, antiferromagnetic in rev-vdW-DF2, unlike the real metal), hcp Zn (space group P6_3/mmc) and trigonal Te (space group P3_121).", "Magnetism: antiferromagnetic, with no net moment. Spins are opposed in all of the Gd–Gd pairs at 4.42 Å and in all at 5.85 Å. The spins form alternating (112) layers, 3.4 Å apart. The pairs that Te bridges at over 140° are Gd–Te–Gd at 5.85 Å (143°), all opposed. The moments within atomic spheres, whose radii are about 0.4 of each atom's shortest bond and so grow with it, are Gd ±6.89 μB.", "This is the lowest state found from nine collinear starts. On the structure relaxed from parallel spins, rougher runs with fewer k-points give the states these energies in meV per Gd, by the share of Gd–Gd pairs that are opposed: this order (all at 4.42 Å, all at 5.85 Å and half at 8.64 Å), −6.9; all at 4.42 Å, half at 5.85 Å and half at 8.64 Å, −5.3; all at 4.42 Å, none at 5.85 Å and half at 8.64 Å, −4.7; none at 4.42 Å, all at 5.85 Å and all at 8.64 Å, −2.8; parallel, 0. With each relaxed and with the full k-points, this state lies 5.6 meV per Gd below parallel spins. The list leaves out further states, from −2.6 up.", "Band gap (rev-vdW-DF2): 0.87 eV, direct. That is in the zone of the magnetic cell, which is twice as large as the crystal's primitive cell and folds its bands. Spin–orbit coupling, which is left out, may narrow this gap. In our tests on 257 tellurides, pooled over methods from PBE and r²SCAN to hybrids and G₀W₀, it took 0.2 eV off the gap in the median, and up to 0.6."]}, "run_times": {"this_calculation": ["VASP, rev-vdW-DF2 single point, 7 runs (12 atoms, spin-polarised): from 1.8 min (12 k-points, light settings) to 9.5 min (80 k-points) on 16 vCPUs, summing to 26 min.", "VASP, rev-vdW-DF2 single point, 7 runs (24 atoms, spin-polarised, light settings): from 5.0 min (12 k-points) to 11 min (24 k-points) on 32 vCPUs, summing to 48 min.", "The learned potential PET-OMat, finite-difference Hessian to precondition DFT's relaxation, 4 runs: from 8 s to 11 s (both of those: 12 atoms) on 4 vCPUs, summing to 38 s.", "VASP, rev-vdW-DF2 relaxation, 3 runs (12 atoms, spin-polarised): from 14 min (24 k-points, 5 steps) to 52 min (81 k-points, 3 steps) on 16 vCPUs (AMD EPYC), summing to 96 min.", "VASP, rev-vdW-DF2 relaxation (24 atoms, 40 k-points, spin-polarised, 5 steps): 84 min on 32 vCPUs (Intel Xeon).", "VASP, rev-vdW-DF2 single point with band energies (24 atoms, 40 k-points, bands at 122 k-points, spin-polarised): 2.5 h on 32 vCPUs (Intel Xeon).", "Together these used 183 vCPU-hours."]}}